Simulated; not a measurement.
{"formula": "CuSbOS", "space_group": "P4/nmm", "property": "relaxed structure and formation energy", "method": {"name": "r²SCAN", "program": "our DFT code", "known_error": "On compounds other than oxides and halides in our tests, it missed measured formation enthalpies by 0.06 eV per atom and volumes by 1.6% on average. Its competing phases and elements may have used any of our builds. Put on one zero, their energies agreed within 0.13 meV per atom in nine of ten, but about one magnetic run in fifty ended in another state."}, "notes": ["A learned potential took the relaxation's first steps, and DFT finished it. No distortion of lower symmetry was looked for, except any that an order of spins or orbitals brings, so the crystal may be unstable against one.", "The values with spin–orbit coupling rest on a further run, with no atom moved. All the others leave it out. In our tests on six compounds, our DFT code and VASP differed by 0.01 eV per atom on average in the coupling's effect on the formation energy.", "The hull is built from a list of measured and predicted phases of these elements, in the same method. Most of those were relaxed by a learned potential and then loosely by DFT, which in a few left the potential's cell as it was.", "In our tests the cohesive energies of 22 transition metals missed by 0.4 eV per atom on average, and a compound carries its elements' errors in proportion.", "Our list of phases has no other structure of this formula, so none was compared.", "r²SCAN puts Cu's and Ag's filled d levels too high, so such a compound's gap is typically 0.6 to 1.1 eV too narrow, and can close."], "caution": "Some of these results are doubtful; see the notes after them.", "values": {"formation_energy_eV_per_atom": -0.651, "energy_above_hull_meV_per_atom": 116, "cohesive_energy_eV_per_atom": 3.71, "band_gap_eV": 0.48, "gap_is_direct": false, "least_direct_gap_eV": 0.81, "density_g_per_cm3": 6.39, "volume_Å3_per_atom": 15.16, "magnetic_order": "none", "formation_energy_with_spin_orbit_eV_per_atom": -0.64, "band_gap_with_spin_orbit_eV": 0.43, "least_direct_gap_with_spin_orbit_eV": 0.76, "dimensions_of_bonding": 3, "is_polar": false, "nearest_neighbours_Å": {"Sb–O": 2.25, "Cu–S": 2.39}, "neighbours": {"Cu": "4 S at 2.39 Å and 4 Cu at 2.66 Å [CuS₄ tetrahedron, angles 104 to 112°]", "Sb": "4 O at 2.25 Å and 4 S at 3.10 Å", "O": "4 Sb at 2.25 Å", "S": "4 Cu at 2.39 Å and 4 Sb at 3.10 Å"}, "shortest_distances_of_other_pairs_Å": {"Cu–Sb": 3.6, "Sb–Sb": 3.62}, "lowest_mixture_of_other_formulas": [{"formula": "Cu9Sb4S12", "space_group": "R3", "share_of_atoms": 0.521, "formation_energy_eV_per_atom": -0.347, "structure_is_by_analogy": true}, {"formula": "Sb2O3", "space_group": "Fd-3m", "share_of_atoms": 0.417, "formation_energy_eV_per_atom": -1.406, "structure_is_from": "the Materials Project"}, {"formula": "Cu", "share_of_atoms": 0.062}], "energy_above_that_mixture_meV_per_atom": 116}, "structure": {"origin_choice": 2, "cell": {"a": 3.757, "c": 8.593}, "sites": [["Cu", "2a", 0.75, 0.25, 0], ["Sb", "2c", 0.25, 0.25, 0.3569], ["O", "2b", 0.75, 0.25, 0.5], ["S", "2c", 0.25, 0.25, 0.8286]], "relaxed_in": "r²SCAN", "before_relaxation": {"source": "a calculated one from the Open Quantum Materials Database", "space_group": "P4/nmm", "origin_choice": 2, "cell": {"a": 3.788, "c": 8.456}, "sites": [["Cu", "2a", 0.75, 0.25, 0], ["Sb", "2c", 0.25, 0.25, 0.3542], ["O", "2b", 0.75, 0.25, 0.5], ["S", "2c", 0.25, 0.25, 0.8269]]}}, "notes_on_the_results": {"notes": ["With a gap as narrow as this crystal's, r²SCAN can put the wrong valley lowest, as it does in Ge.", "Through its 4 S, Cu shares edges with 4 Cu and 4 Sb, and corners with 4 Cu (Cu–S–Cu 104°) and 8 Sb. Through its 4 O and 4 S, Sb shares faces with 4 Sb, edges with 4 Cu and 4 Sb, and corners with 8 Cu and 4 Sb.", "The strongest bonds, judged by their lengths, form layers, but the longer bonds between those, of which the shortest is Sb–S at 3.10 Å, add up to enough for the network to count as three-dimensional.", "The formation energy is relative to fcc Cu, rhombohedral Sb, O₂ molecules and orthorhombic S₈.", "No moments survive from a start with parallel spins.", "The band gap is indirect, from a point near k = (0.18, 0.18, 0) to Z. The least direct gap lies at Z. Here k is in the reciprocal axes of the conventional cell."]}, "run_times": {"relaxation_and_ground_state": ["The learned potential PET-MAD, first guess at the structure, which DFT may not use (8 atoms): 8 s on 4 vCPUs (AMD EPYC).", "Our DFT code, r²SCAN single point, 3 runs (8 atoms): from 8 s (100 k-points) to 11 s (512 k-points) on 4 vCPUs (AMD EPYC), summing to 30 s.", "Our DFT code, r²SCAN relaxation, 2 runs (8 atoms): 15 s (144 k-points, 6 steps) and 24 s (294 k-points, 4 steps) on 4 vCPUs (AMD EPYC).", "Our DFT code, r²SCAN single point with band energies, 2 runs (8 atoms, 192 k-points): 7 s (bands at 10 k-points) and 13 s (bands at 122 k-points) on 4 vCPUs (AMD EPYC).", "Our DFT code, r²SCAN+SOC single point with band energies (8 atoms, 100 k-points, bands at 11 k-points): 14 s on 4 vCPUs (AMD EPYC).", "Together these used 7.4 vCPU-minutes."]}}